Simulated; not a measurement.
{"defect": "Ga in place of Si", "place": "1.6 Å into the amorphous SiO₂ from interface 1, amorphous InGaZnO₄ under amorphous SiO₂", "stack": "amorphous SiO₂ on amorphous InGaZnO₄ (model 2)", "series": ["Ga on the Si site of amorphous SiO₂ in a stack of amorphous SiO₂ on amorphous InGaZnO₄ (model 2), by its depth at interface 1, amorphous InGaZnO₄ under amorphous SiO₂"], "model": "The clean cell has 245 atoms and is 11.0 × 11.0 Å in the plane. It repeats 14 Å of amorphous InGaZnO₄ and 13 Å of amorphous SiO₂, with no vacuum. The periodic stack has 14 Å of amorphous InGaZnO₄ and 13 Å of amorphous SiO₂, with two abrupt interfaces and no hydrogen. Both glasses were melted and quenched together, with walls to keep their cations from mixing, on the learned potential NEP89, and then annealed on the learned potential PET-MAD, while a restraint kept the layers from polarising along the normal. This one was chosen from 8 that r²SCAN relaxed, by their energies, gaps, built-in fields and odd coordinations. r²SCAN aged it by keeping whichever of 280 local disturbances lowered it, and relaxed its atoms and its period at a fixed area. It is one model of many possible local structures.", "method": "Plane-wave PAW DFT in our DFT code, with waves that fade out about a cutoff of 510 eV and end at 561, the one k-point (¼, ¼, ¼) and 0.01 eV of Gaussian smearing. The meta-GGA r²SCAN and the screened hybrid HSE06 each relaxed all the atoms, at a fixed lattice. The learned potential PET-MAD, which knows no charge, relaxed 46 starts near this site and proposed 12 forms. Rough neutral single points, and then the relaxed states' orbitals, suggested which charges could be stable with the Fermi level between about -1.4 and 4.2 eV on HSE06's scale below. No charge past ±4 was tried, nor past ±2 in a cell that differs from the clean one only by an O atom or an added H. r²SCAN relaxed the likeliest forms, and some that were built by rule, with the charge +1, 0 or −1. In each charge that it held, it also relaxed any new form among the lowest two that another learned potential found from those forms and 32 or more distortions. That search had two rounds, whose starts and forms are counted together, repeats included. The second had more and other distortions, and handed up to twice as many forms to r²SCAN. HSE06 relaxed the lowest of them and further starts, with the charge 0 or −1. Each charge's lowest state was then solved again, in every functional, with a free spin and a search for lower electronic states. A charge counts only if it stays at the defect. Its periodic images are removed by this study's own solution of Komsa and Pasquarello's model, with a Gaussian charge and a fitted dipole between layers of calculated permittivity, lined up at the far atoms. As a check, HSE06 relaxed each state again in a cell of twice the area, without that search. A layer's band edges are calculated apart, in the same functional on a k-mesh, and lined up by the potential at its inner atoms. They are the bulk material's, and lack a thin layer's confinement, though a monolayer's are those of the lone sheet. A crystal's have r²SCAN's shift from spin–orbit coupling, which nothing else has, and a glass's lie in the tails of its bands. No energy has vibrations or temperature.", "known_errors": "Against 10 measured levels of dangling bonds at Si and SiC under SiO₂, HSE06 was 0.58 eV off on average (28% of the gap). That failed our check, as it did no better between like cases than predicting no change. On Si its +1/0 levels were on average 0.31 eV too low (28%), and its 0/−1 levels 0.13 eV too high (12%). On SiC those of a C adatom over a second-layer C, which may not be the measured centre, were 2.01 eV too high (62%). Against 46 measured levels of main-group defects in bulk crystals, placed in the middle of such stacks' channels, HSE06 gave a value for 43, and was 0.13 eV off on average (7% of the gap). That missed our marks, but beat predicting no change between like cases. Against 24 measured levels of transition metals placed likewise, HSE06 was 0.18 eV off on average (13% of the gap). That passed our check. Against 9 measured levels in insulators, which are less surely assigned, HSE06 gave a value for 7, and was 0.54 eV off on average (8% of the insulator's calculated gap), mostly too low. That missed our marks, but beat predicting no change between like cases. Against 36 measured valence offsets at insulators, HSE06 was 0.73 eV off on average (36% of their size), mostly too low. That missed our marks, but beat predicting no change between like cases. HSE06's isotropic hyperfine couplings were a median of 22% from 9 measured ones. That missed our marks, but beat predicting no change between like cases. This stack's HSE06 barrier for holes from amorphous InGaZnO₄ into amorphous SiO₂, as a mean over its interfaces, is 0.48 eV (30%) under one laboratory's measurement. A 4×4 k-mesh moved r²SCAN's formation energies of seven defects by up to 0.03 eV (about 1%) in a stack on Si that is 12 Å wide, and a Si vacancy's by 0.18 eV (about 5%) in one of 11 Å. The search for forms had one round unless the method says two, and it can miss a lower one, above all in a glass. After one round, a harder search put some charge over 0.1 eV lower in r²SCAN in 18 of 70 random defects, by 0.55 eV on average (19% of those formation energies) and up to 1.3. After two, a third round did so in 8 of 50 others, by 0.47 eV on average (23% of those formation energies) and up to 1.0. A state with fewer than two unpaired electrons had our DFT code's light search for lower electronic states, and its standard one lowered none of 180 such states. In 139 defects, VASP's r²SCAN levels on the same structures differed by 0.02 eV on average (0.8% of the first layer's HSE06 gap).", "notes": ["None of the other charges that were tried gave HSE06 a deep level in that range. This cell can't show a shallow level.", "The defect may have further levels in its own layer's wider gap, since a charge whose orbital lies in the bands of amorphous InGaZnO₄ can't be kept on it here."], "conventions": "Edges, levels and orbitals count from each functional's own valence edge of amorphous InGaZnO₄, where that layer comes nearest to the defect. A formation energy has the Fermi level there, and exchanges atoms with α-Ga and Si. A solid element has its r²SCAN structure, a dense k-mesh, and no spin unless it's Cr, Mn, Fe, Co or Ni. A hybrid's energy for a metal is a doubtful zero, as the program often warned there of an unstable state, and its search lowered Co and Ni by 0.1 to 0.3 eV an atom. Atoms keep their numbers in the clean stack. The near atoms' places count from the defect's centre, with z across the layers. Each is at its periodic image nearest that, so a bond may cross the cell's edge. An IAO charge is an atom's charge in our DFT code's intrinsic atomic orbitals.", "the_site_in_the_clean_stack_in_HSE06": {"atoms": [{"atom": "Si174", "bonds_angstrom": ["O 1.599", "O 1.600", "O 1.616", "O 1.627"], "bond_angles_degrees": [103.4, 105.1, 105.2, 105.8, 117.9, 120.3], "iao_charge": 1.83}]}, "band_edges_eV": {"HSE06": {"amorphous InGaZnO₄": {"valence": 0.0, "conduction": 2.62}, "amorphous SiO₂": {"valence": -1.38, "conduction": 6.09}}, "HISS": {"amorphous InGaZnO₄": {"valence": 0.0, "conduction": 3.55}, "amorphous SiO₂": {"valence": -1.54, "conduction": 7.0}}, "TASK": {"amorphous InGaZnO₄": {"valence": 0.0, "conduction": 2.47}, "amorphous SiO₂": {"valence": -1.61, "conduction": 6.89}}, "r²SCAN": {"amorphous InGaZnO₄": {"valence": 0.0, "conduction": 1.51}, "amorphous SiO₂": {"valence": -1.36, "conduction": 5.0}}}, "lowest held charges as the Fermi level rises through the gap of amorphous InGaZnO₄": {"HSE06": ["−1"], "HISS": ["−1"], "TASK": ["−1"], "r²SCAN": ["−1"]}, "charge_states": [{"charge": "−1", "formation_energy_eV": {"HSE06": 6.14, "HISS": 6.82, "r²SCAN": 5.36}, "in_HSE06": {"net_spin_moment_mu_B": 0, "atoms": [{"atom": "Ga246", "bonds_angstrom": {"O210": 1.783, "O243": 1.798, "O205": 1.816, "O79": 1.834}, "bond_angles_degrees": [91.6, 99.4, 101.0, 111.5, 127.0, 128.8], "iao_charge": 1.22}, {"atom": "In24", "bonds_angstrom": {"O79": 2.051, "O76": 2.061, "O181": 2.129, "O99": 2.177, "O122": 2.275}, "iao_charge": 1.26, "iao_charge_in_the_clean_stack": 1.24}, {"atom": "O77", "bonds_angstrom": {"Ga11": 1.859, "Ga12": 1.863, "Zn59": 2.009}, "bond_angles_degrees": [100.5, 104.1, 137.8], "iao_charge": -0.91, "iao_charge_in_the_clean_stack": -0.82}, {"atom": "Zn59", "bonds_angstrom": {"O71": 1.961, "O77": 2.009, "O119": 2.018, "O109": 2.191}, "bond_angles_degrees": [78.7, 78.7, 87.9, 92.7, 115.9, 162.4], "iao_charge": 1.53, "iao_charge_in_the_clean_stack": 1.53}, {"atom": "O86", "bonds_angstrom": {"Ga5": 1.856, "Ga12": 1.954, "Zn56": 1.994}, "bond_angles_degrees": [100.9, 129.3, 129.8], "iao_charge": -0.96, "iao_charge_in_the_clean_stack": -0.96}], "new_bonds_angstrom": {"In29–O98": 2.48, "Zn59–O77": 2.01, "O79–Ga246": 1.83, "O205–Ga246": 1.82, "O210–Ga246": 1.78, "O243–Ga246": 1.8}, "broken_bonds_angstrom": {"In24–O77": 3.57, "Zn59–O86": 2.74}, "largest_move_of_a_host_atom_angstrom": {"within 5 Å": 0.58, "beyond": 0.93}, "included_correction_for_periodic_images_eV": 0.07, "near_atoms_angstrom": {"Ga246": [0.0, 0.0, 0.0], "O210": [0.54, -0.95, 1.4], "O243": [-1.75, 0.19, 0.37], "O205": [1.21, 1.27, -0.45], "O79": [-0.12, -0.57, -1.74], "Si144": [-2.93, -0.79, 0.11], "Si164": [1.36, -2.29, 1.62], "Si149": [1.46, 2.84, -0.5], "In24": [1.39, 0.03, -2.99], "O204": [1.71, -2.94, 0.17], "In33": [-1.44, -1.67, -2.83], "O241": [-2.9, -1.83, -1.19], "O104": [1.04, 3.52, 0.91], "O98": [-2.46, 2.44, -1.55], "O186": [-0.05, -3.43, -1.95], "O195": [-3.25, -1.83, 1.33], "O90": [0.79, 3.62, -1.71], "O99": [3.22, 1.04, -2.37], "O76": [2.62, -1.63, -3.0], "O181": [0.53, 1.68, -4.0], "O122": [-0.1, -0.91, -4.42], "Zn56": [2.38, -3.41, -3.66], "Ga12": [0.6, -2.02, -5.71], "O86": [1.07, -3.82, -5.1], "O77": [2.43, -1.75, -5.91], "Ga11": [3.57, -0.39, -6.48], "Ga5": [0.48, -5.47, -5.72], "Zn59": [2.91, -3.31, -7.07], "O119": [4.19, -1.91, -7.76], "O109": [1.52, -2.71, -8.64], "O71": [2.8, -4.96, -8.13]}}, "change of HSE06's formation energy in a cell of twice the area, eV": 0.01, "higher_forms_without_the_electronic_search": {"HSE06": [{"eV_higher": 0.16, "net_spin_moment_mu_B": 0, "new_bonds_angstrom": {"O79–Ga246": 1.83, "O205–Ga246": 1.8, "O210–Ga246": 1.79, "O243–Ga246": 1.81}}], "r²SCAN": [{"eV_higher": 0.11, "net_spin_moment_mu_B": 0, "new_bonds_angstrom": {"O79–Ga246": 1.83, "O205–Ga246": 1.8, "O210–Ga246": 1.8, "O243–Ga246": 1.81}}]}}], "to_add_to_HSE06's_formation_energies_eV": {"with Si from amorphous SiO₂ that is in equilibrium with the element O": -8.58}, "charges_tried_and_not_held": {"HSE06": {"0": "the charge or a change of bonds went elsewhere in the stack"}, "r²SCAN": {"+1": "a hole lay in the stack's own filled states, wholly or in part", "0": "the charge or a change of bonds went elsewhere in the stack"}}, "agreement_of_the_functionals": {"formation_energies_of_one_sign": "1 of 1"}, "run_times": ["r²SCAN relaxation in our DFT code, 10 runs (245 atoms): 64 to 1,924 s each on 16 vCPUs (AMD EPYC, Intel Xeon, Intel Xeon 6975P-C).", "search of the defect's forms with the learned potential PET-MAD, 2 runs (245 atoms): 269 to 422 s each on 16 vCPUs (Intel Xeon).", "r²SCAN single point with a search for lower states in our DFT code, 3 runs (245 atoms): 119 to 577 s each on 16 vCPUs (AMD EPYC, Intel Xeon).", "r²SCAN rough single points on the proposed forms in our DFT code, 2 runs (245 atoms): 101 to 182 s each on 16 vCPUs (AMD EPYC 9755, Intel Xeon).", "relaxations with a learned potential, and not DFT, 2 runs (245 atoms): 4 to 13 s each on one shared H100.", "HSE06 relaxation in our DFT code, 3 runs (245 atoms): 499 to 698 s each on 16 vCPUs (AMD EPYC, AMD EPYC 9755, Intel Xeon 6975P-C).", "HSE06 single point with a search for lower states in our DFT code (245 atoms): 36 s on one H200.", "HSE06 relaxation in our DFT code (245 atoms): 2,990 s on 32 vCPUs (AMD EPYC).", "HSE06 single point with a search for lower states in our DFT code (245 atoms): 922 s on 32 vCPUs (AMD EPYC).", "HISS single point with a search for lower states in our DFT code (245 atoms): 621 s on 32 vCPUs (AMD EPYC).", "HISS single point with a search for lower states in our DFT code (245 atoms): 61 s on one H200.", "TASK single point with a search for lower states in our DFT code, 2 runs (245 atoms): 170 to 267 s each on 16 vCPUs (AMD EPYC, Intel Xeon).", "HSE06 relaxation in our DFT code (490 atoms): 28 s on one H200.", "HSE06 relaxation in our DFT code (490 atoms): 47 s on one H100."]}